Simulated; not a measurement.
{"formula": "Eu3TiO6", "space_group": "Cmc2_1", "property": "magnetic ground state among collinear orders", "method": {"name": "r²SCAN", "program": "dft", "known_error": "On compounds whose moments are Eu's in our tests, it told rightly whether a magnet has a net moment or is an antiferromagnet in 40 of 65, gave a net moment to 25 of the 51 antiferromagnets, and gave moments to all 6 that have no magnetic order. Its competing phases and elements may have used any of our builds. Put on one zero, their energies agreed within 0.13 meV per atom in nine of ten, but about one magnetic run in fifty ended in another state."}, "notes": ["The moments are spins alone, and a site's is that within a sphere whose radius is about 0.4 of its atom's shortest bond.", "A label such as Eu1 counts that element's sites, in the structure's order.", "The polarisation is averaged over about 0.1 eV.", "r²SCAN can make the volume of a compound of divalent Eu 5% too small. It also binds trivalent Eu too weakly, by about 0.6 eV for each Eu atom beyond its usual error, in our test against measurement.", "r²SCAN can choose the wrong magnetic order in a metal."], "caution": "Some of these results are doubtful; see the notes after them.", "values": {"magnetic_order": "ferromagnetic", "kind_of_order_is_decided_in_this_method": false, "net_moment_μB_per_formula_unit": 19.0, "magnetisation_T": 1.49, "site_moments_μB": {"Eu1": 6.16, "Eu2": 6.17, "O1": -0.03, "O4": -0.09}, "spin_polarisation_at_fermi_level_percent": 100, "whole_band_gap_of_the_insulating_spin_eV": 4.49, "list_of_orders": [{"order": "parallel spins", "energy_meV_per_magnetic_atom": 0}, {"order": "spins opposed in none of the Eu2–Eu2 pairs at 3.59 Å, none of the Eu1–Eu1 pairs at 3.65 Å, all of the Eu1–Eu2 pairs at 3.88 Å, all of the Eu2–Eu2 pairs at 4.53 Å and none at 5.14 Å", "energy_meV_per_magnetic_atom": 2.4}, {"order": "spins opposed in half of the Eu2–Eu2 pairs at 3.59 Å, none of the Eu1–Eu1 pairs at 3.65 Å, 1/4 of the Eu1–Eu2 pairs at 3.88 Å, half of the Eu2–Eu2 pairs at 4.53 Å and half at 5.14 Å", "energy_meV_per_magnetic_atom": 8.3}, {"order": "spins opposed in none of the Eu2–Eu2 pairs at 3.59 Å, all of the Eu1–Eu1 pairs at 3.65 Å, none of the Eu1–Eu2 pairs at 3.88 Å, none of the Eu2–Eu2 pairs at 4.53 Å and all at 5.14 Å", "energy_meV_per_magnetic_atom": 9.8}]}, "structure": {"cell": {"a": 9.162, "b": 11.585, "c": 5.614}, "sites": [["Eu", "4a", 0, 0.101, 0], ["Eu", "8b", 0.1958, 0.3973, 0.032], ["Ti", "4a", 0, 0.3059, 0.5712], ["O", "4a", 0, 0.2885, 0.2439], ["O", "4a", 0, 0.4528, 0.6884], ["O", "8b", 0.151, 0.2403, 0.7293], ["O", "8b", 0.1598, 0.013, 0.268]], "relaxed_in": "r²SCAN", "starting_structure": "a guess, made by putting other elements into another crystal's structure, and relaxing or resizing it with learned potentials"}, "ground_state": {"method": "r²SCAN", "program": "dft", "energy_above_hull_meV_per_atom": 0}, "notes_on_the_results": {"notes": ["By their coarse meshes of k-points, the list's energies can be several meV off.", "Its Eu has a moment of about 6 μB, which marks it as trivalent, or nearly so. The real trivalent ion has no moment in its ground state, since its orbital moment, which is left out here, cancels its spin. r²SCAN also puts its one empty majority-spin 4f level at or just above the Fermi level, which closes any real gap or makes it far too narrow.", "The magnetic order is undecided, since the lowest states are too close to rank with confidence. One of them has opposed spins and no net moment, and the values are for another. The pairs that O bridges at over 140° are Eu–O–Eu at 5.14 Å (147°).", "This is the lowest state found from 19 collinear starts. The list's distances and energies, per Eu, are from rougher runs with fewer k-points, on the structure relaxed from parallel spins. With the full k-points, and relaxed only where that promised a gain, the best other state lies 2.4 meV per Eu higher. The list leaves out further states, from +10.3 up.", "It is a half-metal, with its gap in the minority spin. r²SCAN puts europium's filled 4f states too high, which often closes a gap, and then makes its magnetic order and spin polarisation unreliable. In that functional the crystal's electrons nearly fill whole bands, so the real one may well be a semiconductor."]}}